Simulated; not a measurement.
{"formula": "Nb4InSiC2", "space_group": "P-6m2", "property": "relaxed structure and formation energy", "method": {"name": "r²SCAN", "program": "dft", "known_error": "On alloys and other crystals with few anions or none in our tests, it missed measured formation enthalpies by 0.05 eV per atom and volumes by 1.5% on average. Its competing phases and elements may have used any of our builds. Put on one zero, their energies agreed within 0.13 meV per atom in nine of ten, but about one magnetic run in fifty ended in another state."}, "notes": ["A learned potential took the relaxation's first steps, and DFT finished it. No distortion of lower symmetry was looked for, except any that an order of spins or orbitals brings, so the crystal may be unstable against one.", "The hull is built from a list of measured and predicted phases of these elements, in the same method. Most of those were relaxed by a learned potential and then loosely by DFT, which in a few left the potential's cell as it was.", "In our tests the cohesive energies of 22 transition metals missed by 0.4 eV per atom on average, and a compound carries its elements' errors in proportion.", "The states at the Fermi level are averaged over about 0.1 eV.", "A label such as Nb1 counts that element's sites, in the structure's order.", "Our list of phases has no other structure of this formula, so none was compared."], "values": {"formation_energy_eV_per_atom": -0.564, "energy_above_hull_meV_per_atom": 68, "cohesive_energy_eV_per_atom": 6.57, "band_gap_eV": 0.0, "states_at_fermi_level_per_eV_per_atom": 0.39, "unenhanced_sommerfeld_coefficient_mJ_per_K2_per_mol_of_atoms": 0.93, "density_g_per_cm3": 7.51, "volume_Å3_per_atom": 14.88, "magnetic_order": "none", "dimensions_of_bonding": 3, "is_polar": false, "nearest_neighbours_Å": {"Nb–C": 2.19, "Nb–Si": 2.65, "Nb–In": 3.03}, "neighbours": {"Nb1": "3 C at 2.22 Å, 3 Si at 2.65 Å and 9 Nb (3 at 3.02 and 6 at 3.20 Å)", "Nb2": "3 C at 2.19 Å, 9 Nb (3 at 3.02 and 6 at 3.20 Å) and 3 In at 3.03 Å", "In": "6 Nb at 3.03 Å and 6 In at 3.20 Å [anticuboctahedron]", "Si": "6 Nb at 2.65 Å [trigonal prism]", "C": "6 Nb (3 at 2.19 and 3 at 2.22 Å) [CNb₆ octahedron, angles 87 to 94°]"}, "shortest_distances_of_other_pairs_Å": {"Si–Si": 3.2}, "lowest_mixture_of_other_formulas": [{"formula": "Nb6C5", "space_group": "P3_112", "share_of_atoms": 0.382, "formation_energy_eV_per_atom": -0.702, "structure_is_by_analogy": true}, {"formula": "Nb10Si6C", "space_group": "P-31m", "share_of_atoms": 0.354, "formation_energy_eV_per_atom": -0.747, "structure_is_by_analogy": true}, {"formula": "Nb3InC2", "space_group": "P6_3/mmc", "share_of_atoms": 0.167, "formation_energy_eV_per_atom": -0.591, "structure_is_by_analogy": true}, {"formula": "In", "share_of_atoms": 0.097}], "energy_above_that_mixture_meV_per_atom": 68}, "structure": {"cell": {"a": 3.205, "c": 13.383}, "sites": [["Nb", "2g", 0, 0, 0.3581], ["Nb", "2h", "1/3", "2/3", 0.1794], ["In", "1a", 0, 0, 0], ["Si", "1d", "1/3", "2/3", 0.5], ["C", "2i", "2/3", "1/3", 0.2666]], "relaxed_in": "r²SCAN", "before_relaxation": {"source": "a calculated one from the Open Quantum Materials Database", "space_group": "P-6m2", "cell": {"a": 3.209, "c": 13.511}, "sites": [["Nb", "2g", 0, 0, 0.3576], ["Nb", "2h", "1/3", "2/3", 0.1785], ["In", "1a", 0, 0, 0], ["Si", "1d", "1/3", "2/3", 0.5], ["C", "2i", "2/3", "1/3", 0.266]]}}, "notes_on_the_results": {"notes": ["Through its 3 C, each Nb shares edges with 3 Nb, and corners with 9 Nb (Nb–C–Nb 92 to 179°). That count leaves out In and Si.", "The formation energy is relative to bcc Nb, tetragonal In, diamond Si and graphite.", "No lower state came from starting with parallel spins."]}, "run_times": {"relaxation_and_ground_state": ["The learned potential PET-MAD, first guess at the structure, which DFT may not use (8 atoms): 12 s on 4 vCPUs (AMD EPYC).", "r²SCAN single point, 5 runs (8 atoms): from 7 s (363 k-points, light settings) to 13 s (900 k-points) on 4 vCPUs (AMD EPYC), summing to 52 s.", "r²SCAN relaxation (8 atoms, 432 k-points, 7 steps): 24 s on 4 vCPUs (AMD EPYC).", "r²SCAN relaxation (8 atoms, 900 k-points, 4 steps): 14 s on 16 vCPUs (AMD EPYC).", "r²SCAN single point with band energies (8 atoms, 432 k-points, bands at 150 k-points): 22 s on 4 vCPUs (AMD EPYC).", "Together these used 11 vCPU-minutes."]}}